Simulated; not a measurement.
{"formula": "CaV2O6", "space_group": "C2/m", "property": "point defect", "of": {"defect": "O vacancy", "site": ["O", "4i", 0.0901, 0, 0.7282]}, "method": {"name": "HSE06 supercell at one k-point, with the atoms held where r²SCAN left them after a search in PBEsol, and corrected for its size, with a higher spin's energy counted from its closed shell's by a second code", "program": "VASP 6.6.1, with our DFT code for the band gap and the permittivities, our DFT code for the energy of a higher spin against its closed shell, and pydefect 0.10.1 for the correction", "known_error": "Seven anion vacancies' levels were 0.5 eV from measured ones on average. None of those checks against measurement had a state whose energy was counted from its closed shell's by a second code, as one is here."}, "notes": ["In such a compound of V, HSE06's gap may be too wide as well as too narrow, and the levels' depths err with it.", "The remaining notes are on the crystal's structure and ground state.", "A crystal with this formula and space group has been made, but this one began from another, predicted structure, and needn't have the same arrangement of atoms.", "In our tests on thirteen oxides of pentavalent V, the gap in r²SCAN was from 13% narrower than the measured one to 30% wider, and more often wider."], "caution": "Some of these results are doubtful; see the notes after them.", "structure": {"cell": {"a": 10.111, "b": 3.636, "c": 7.131, "beta": 103.51}, "sites": [["Ca", "2a", 0, 0, 0], ["V", "4i", 0.2362, 0, 0.6712], ["O", "4i", 0.0901, 0, 0.7282], ["O", "4i", 0.246, 0, 0.3964], ["O", "4i", 0.36, 0, 0.874]], "relaxed_in": "r²SCAN", "starting_structure": "a calculated one from the Alexandria database"}, "values": {"host_band_gap_eV": 4.51, "stable_charges": [2, 1, 0], "further_charges_may_be_stable": true, "transition_levels": [{"charges": "+2/+1", "above_valence_band_eV": null, "below_conduction_band_eV": null}, {"charges": "+1/0", "above_valence_band_eV": 3.15, "below_conduction_band_eV": 1.36}]}, "ground_state": {"method": "r²SCAN", "program": "our DFT code", "energy_above_hull_meV_per_atom": 0, "magnetic_order": "none"}, "notes_on_the_results": {"notes": ["Charges from +2 to 0 were calculated, in a supercell of 54 atoms whose images lie 9.5 Å apart. There, at one mean-value k-point, away from Γ, VASP relaxed seven defect structures with PBEsol, and then, with r²SCAN, the best at each charge that the defect held. A relaxation stops, often at its first step in the second functional, once it is predicted to gain under 4 meV more in the first or 8 meV in the second, and that gain is counted. One that runs out of steps may have up to 50 meV left. The size correction (after Kumagai and Oba) uses a static permittivity of 7.4 to 17.5 by axis. Of three sites it is on the one that is lowest at a charge of +2, by 0.54 and 0.63 eV in PBEsol. Its other charges were started only there, and on another site its levels may differ.", "VASP then ran HSE06 on three of the defect's structures and on the perfect cell, with the atoms held. Those are the states that were stable in r²SCAN or might become so, and the hybrid hasn't tested any other charge. The valence-band top is the perfect cell's highest level, moved by r²SCAN's step from its k-point to the true top, and the gap of 4.5 eV is HSE06's by our DFT code.", "As the Fermi level rises through the gap, the defect's charge goes from +2 to +1, then 0. (+1/0) lies 3.15 eV above the valence-band top and 1.36 eV below the conduction-band bottom. No negative state was found to be stable in the gap.", "At a charge of +2, its nearest V (at first 1.62 Å away) moves about 0.5 Å outwards. At a charge of +1, with one unpaired electron and 90% of the atoms' spin on one V, its nearest V (at first 1.62 Å away) moves about 0.45 Å outwards. At a charge of 0, with two unpaired electrons and 87% of the atoms' spin on one V, its nearest V (at first 1.62 Å away) moves about 0.25 Å outwards.", "Where a closed shell's last filled and first empty orbitals lay close in energy and were at least partly localised, our DFT code relaxed it in r²SCAN both without spin and as a triplet. For the charge of 0, where they lay 0.21 eV apart, the triplet was then relaxed in VASP too, and there it lies 0.65 eV lower than the closed shell, and so takes its place. Our DFT code then ran HSE06 on both spins, each held at its own structure in r²SCAN. The higher spin's energy is VASP's for the closed shell plus our DFT code's difference, and its atoms' spins are our DFT code's, by Hirshfeld's partition. In HSE06 the triplet at 0 is 0.89 eV lower than the closed shell, and takes its place. No state with opposed spins and no net moment was sought.", "At a charge of 0, HSE06 leaves a force of 0.8 eV/Å, net of any in the perfect cell, on an atom, so that state might gain up to some tenths of an eV by relaxing.", "No run was made at a negative charge, since the search stops where PBEsol shows no level of the defect's own for more electrons, so such a state isn't ruled out.", "Each charge's spin was chosen at a k-point that splits degenerate levels, and in PBEsol unless another came close there or a triplet was run as above, so a higher one may be the true one.", "At one or more charges, the potentials at the distant atoms, on which the correction for the supercell's size is aligned, disagree among themselves. So that correction is unusually uncertain there, and the values that it's likeliest to spoil aren't given."]}, "run_times": {"this_property": ["Our DFT code, r²SCAN single point (9 atoms, 100 k-points): 7 s on 4 vCPUs (AMD EPYC).", "Our DFT code, HSE06 single point with band energies (9 atoms, 50 k-points, bands at 4 k-points): 43 s on 16 vCPUs (AMD EPYC).", "Our DFT code, r²SCAN single point with band energies (9 atoms, 162 k-points, bands at 4 k-points): 7 s on 4 vCPUs (AMD EPYC).", "Our DFT code, r²SCAN DFPT Γ-point phonons, permittivity and Born charges with their ground state (9 atoms, 100 k-points, further k-points of its own for the field's response): 17 s on 16 vCPUs (AMD EPYC).", "pydefect, finite-size charge corrections, 10 runs: 2 s each on 4 vCPUs, summing to 20 s.", "Our DFT code, r²SCAN relaxation of a supercell's atoms, to compare its spins, 2 runs (53 atoms, 1 k-point): 56 s (3 steps) and 7.2 min (spin-polarised, 7 steps) on 4 vCPUs (Intel Xeon).", "Our DFT code, HSE06 single point of a supercell, to compare its spins, 2 runs (53 atoms, 1 k-point): 6.7 min and 8.0 min (spin-polarised) on 4 vCPUs (Intel Xeon).", "Its runs, timed or not, include those on the perfect crystal, and the semilocal search for the defect's structures."]}}